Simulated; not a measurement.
{"series": "A molecule breaks one of a surface atom's bonds (the etchant: HF; the surface: amorphous SiO₂ with 4.1 F per nm²; the site: 1; the bond: to *O (a back bond); the atom's end groups: F₃; the atom's bonds to the solid: 1; the earlier steps: 2 × HF)", "what_changes": "the proton's relay", "about": "These values are gathered from the members' own records, and the series may have further members that aren't given here. A pair of members is compared in the methods that have both. The methods disagree on it if two put it in opposite orders, each by more than any stated margin, and it's otherwise too close to tell if one is within that margin. Signs are counted likewise. A percentage is null where the mean size is within the margin. Agreement between methods doesn't show that they're right.", "quantities": [{"quantity": "the barrier from the lowest earlier minimum on the surface to the saddle, in eV"}, {"quantity": "the largest rise on the whole way from the reactants to the products, any desorption included, in eV", "methods_and_checks": ["Plane-wave PAW DFT on slabs in VASP 6.6.1, with no zero-point terms. A learned potential proposed the structures, r²SCAN+rVV10 converged them, and any other method is a single point on those. Where 17 saddles from the same search were set against experiments, mostly for small molecules on silicon and metals, r²SCAN+rVV10's energy from the gas was off by 0.38 eV on average (70% of their mean size), and too low in 16. Against seven measured activation energies of eliminations from silanes, halodisilanes and germanes in the gas, r²SCAN+rVV10 with zero-point terms was off by 0.18 eV on average (8%), and missed our mark on the changes between like reactions (0.28 eV off, or about 100% of their mean size). On those molecules ωB97M-V (7%) and CCSD(T) (5%) met our marks. The highest step of one atom's removal didn't predict the measured activation energies of eight whole etches of Si and SiO₂, and missed our mark. Three of those, all by halogens or their atoms, had a stage for which no path to a stable product was found, and the other five were off by 0.8 eV on average (about 80%). These checks, and any counts of repeated searches, are from calculations in our DFT code, another code. The quickest 26 of 28 steps that were searched afresh in both codes had the same sort of outcome, though in one a search found only a part of the path. Their r²SCAN+rVV10 barriers and other energies differed by a mean 0.018 eV (under 2%), and by at most 0.05 eV but for two reaction energies (0.13 and 0.28 eV), whose searches probably found different products. The other 2 weren't compared. RPBE has no dispersion term, so can put a state that dispersion binds, as it does a large adsorbed molecule, far too high. The methods' agreement is therefore also counted without it. A value “on a cluster” is a hybrid's on the slab, corrected to the named method on a cluster that is cut from it, and so isn't independent of that hybrid's."]}, {"quantity": "the saddle's energy from the gas, in eV", "methods_and_checks": ["Plane-wave PAW DFT on slabs in VASP 6.6.1, with no zero-point terms. A learned potential proposed the structures, r²SCAN+rVV10 converged them, and any other method is a single point on those. Where 17 saddles from the same search were set against experiments, mostly for small molecules on silicon and metals, r²SCAN+rVV10's energy from the gas was off by 0.38 eV on average (70% of their mean size), and too low in 16. Against seven measured activation energies of eliminations from silanes, halodisilanes and germanes in the gas, r²SCAN+rVV10 with zero-point terms was off by 0.18 eV on average (8%), and missed our mark on the changes between like reactions (0.28 eV off, or about 100% of their mean size). On those molecules ωB97M-V (7%) and CCSD(T) (5%) met our marks. The highest step of one atom's removal didn't predict the measured activation energies of eight whole etches of Si and SiO₂, and missed our mark. Three of those, all by halogens or their atoms, had a stage for which no path to a stable product was found, and the other five were off by 0.8 eV on average (about 80%). These checks, and any counts of repeated searches, are from calculations in our DFT code, another code. The quickest 26 of 28 steps that were searched afresh in both codes had the same sort of outcome, though in one a search found only a part of the path. Their r²SCAN+rVV10 barriers and other energies differed by a mean 0.018 eV (under 2%), and by at most 0.05 eV but for two reaction energies (0.13 and 0.28 eV), whose searches probably found different products. The other 2 weren't compared. RPBE has no dispersion term, so can put a state that dispersion binds, as it does a large adsorbed molecule, far too high. The methods' agreement is therefore also counted without it. A value “on a cluster” is a hybrid's on the slab, corrected to the named method on a cluster that is cut from it, and so isn't independent of that hybrid's."]}, {"quantity": "the adsorption energy, in eV", "methods_and_checks": ["Plane-wave PAW DFT on slabs in VASP 6.6.1, with no zero-point terms. A learned potential proposed the structures, r²SCAN+rVV10 converged them, and any other method is a single point on those. Where 17 saddles from the same search were set against experiments, mostly for small molecules on silicon and metals, r²SCAN+rVV10's energy from the gas was off by 0.38 eV on average (70% of their mean size), and too low in 16. Against seven measured activation energies of eliminations from silanes, halodisilanes and germanes in the gas, r²SCAN+rVV10 with zero-point terms was off by 0.18 eV on average (8%), and missed our mark on the changes between like reactions (0.28 eV off, or about 100% of their mean size). On those molecules ωB97M-V (7%) and CCSD(T) (5%) met our marks. The highest step of one atom's removal didn't predict the measured activation energies of eight whole etches of Si and SiO₂, and missed our mark. Three of those, all by halogens or their atoms, had a stage for which no path to a stable product was found, and the other five were off by 0.8 eV on average (about 80%). These checks, and any counts of repeated searches, are from calculations in our DFT code, another code. The quickest 26 of 28 steps that were searched afresh in both codes had the same sort of outcome, though in one a search found only a part of the path. Their r²SCAN+rVV10 barriers and other energies differed by a mean 0.018 eV (under 2%), and by at most 0.05 eV but for two reaction energies (0.13 and 0.28 eV), whose searches probably found different products. The other 2 weren't compared. RPBE has no dispersion term, so can put a state that dispersion binds, as it does a large adsorbed molecule, far too high. The methods' agreement is therefore also counted without it. A value “on a cluster” is a hybrid's on the slab, corrected to the named method on a cluster that is cut from it, and so isn't independent of that hybrid's."], "agreement": {"margin": 0.03, "all methods but CCSD(T) on a cluster and RPBE and ωB97M-V on a cluster": {"on_each_pair's_order": {"agree": 6, "disagree": 0}}, "all methods": {"on_each_pair's_order": {"agree": 5, "disagree": 1}}, "HSE06-D3(BJ) against r²SCAN+rVV10": {"on_each_pair's_order": {"agree": 6, "disagree": 0}, "mean_difference": 0.107, "mean_absolute_difference_as_percent_of_the_mean_size": 10.2}, "rev-vdW-DF2 against r²SCAN+rVV10": {"on_each_pair's_order": {"agree": 6, "disagree": 0}, "mean_difference": 0.0675, "mean_absolute_difference_as_percent_of_the_mean_size": 6.4}, "RPBE against r²SCAN+rVV10": {"on_each_pair's_order": {"agree": 5, "disagree": 1}, "mean_difference": 0.55, "mean_absolute_difference_as_percent_of_the_mean_size": 52.0}, "CCSD(T) on a cluster against r²SCAN+rVV10": {"on_each_pair's_order": {"agree": 3, "disagree": 0}, "mean_difference": 0.22, "mean_absolute_difference_as_percent_of_the_mean_size": 17.6}, "ωB97M-V on a cluster against r²SCAN+rVV10": {"on_each_pair's_order": {"agree": 3, "disagree": 0}, "mean_difference": 0.133, "mean_absolute_difference_as_percent_of_the_mean_size": 10.7}}}, {"quantity": "the reaction energy, in eV", "methods_and_checks": ["Plane-wave PAW DFT on slabs in VASP 6.6.1, with no zero-point terms. A learned potential proposed the structures, r²SCAN+rVV10 converged them, and any other method is a single point on those. Where 17 saddles from the same search were set against experiments, mostly for small molecules on silicon and metals, r²SCAN+rVV10's energy from the gas was off by 0.38 eV on average (70% of their mean size), and too low in 16. Against seven measured activation energies of eliminations from silanes, halodisilanes and germanes in the gas, r²SCAN+rVV10 with zero-point terms was off by 0.18 eV on average (8%), and missed our mark on the changes between like reactions (0.28 eV off, or about 100% of their mean size). On those molecules ωB97M-V (7%) and CCSD(T) (5%) met our marks. The highest step of one atom's removal didn't predict the measured activation energies of eight whole etches of Si and SiO₂, and missed our mark. Three of those, all by halogens or their atoms, had a stage for which no path to a stable product was found, and the other five were off by 0.8 eV on average (about 80%). These checks, and any counts of repeated searches, are from calculations in our DFT code, another code. The quickest 26 of 28 steps that were searched afresh in both codes had the same sort of outcome, though in one a search found only a part of the path. Their r²SCAN+rVV10 barriers and other energies differed by a mean 0.018 eV (under 2%), and by at most 0.05 eV but for two reaction energies (0.13 and 0.28 eV), whose searches probably found different products. The other 2 weren't compared. RPBE has no dispersion term, so can put a state that dispersion binds, as it does a large adsorbed molecule, far too high. The methods' agreement is therefore also counted without it. A value “on a cluster” is a hybrid's on the slab, corrected to the named method on a cluster that is cut from it, and so isn't independent of that hybrid's. A relay comes back unchanged, so it can't change this energy. Any differences here only show which forms of the surface and the product each case's search found."], "agreement": {"margin": 0.03, "all methods but CCSD(T) on a cluster and RPBE and ωB97M-V on a cluster": {"on_each_pair's_order": {"agree": 0, "disagree": 0, "too_close_to_tell": 6}}, "all methods": {"on_each_pair's_order": {"agree": 0, "disagree": 2, "too_close_to_tell": 4}}, "HSE06-D3(BJ) against r²SCAN+rVV10": {"on_each_pair's_order": {"agree": 0, "disagree": 0, "too_close_to_tell": 6}, "mean_difference": 0.0575, "mean_absolute_difference_as_percent_of_the_mean_size": null}, "rev-vdW-DF2 against r²SCAN+rVV10": {"on_each_pair's_order": {"agree": 0, "disagree": 0, "too_close_to_tell": 6}, "mean_difference": -0.07, "mean_absolute_difference_as_percent_of_the_mean_size": null}, "CCSD(T) on a cluster against r²SCAN+rVV10": {"on_each_pair's_order": {"agree": 0, "disagree": 0, "too_close_to_tell": 6}, "mean_difference": 0.0475, "mean_absolute_difference_as_percent_of_the_mean_size": null}, "RPBE against r²SCAN+rVV10": {"on_each_pair's_order": {"agree": 0, "disagree": 2, "too_close_to_tell": 4}, "mean_difference": -0.607, "mean_absolute_difference_as_percent_of_the_mean_size": null}, "ωB97M-V on a cluster against r²SCAN+rVV10": {"on_each_pair's_order": {"agree": 0, "disagree": 0, "too_close_to_tell": 6}, "mean_difference": 0.0375, "mean_absolute_difference_as_percent_of_the_mean_size": null}}}]}